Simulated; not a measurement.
{"what": "The passage of one Ti atom through monolayer 1H-MoTe₂ with two Te vacancies, one in each face and as close as they can be.", "series": ["Metals through monolayer 1H-MoTe₂ with two Te vacancies, one in each face and as close as they can be (the metal changes)", "Ti through openings in monolayer 1H-MoTe₂ (the opening changes)", "Ti through sheets with two chalcogen vacancies, one in each face and as close as they can be (the sheet changes)"], "method": "Plane-wave PAW DFT in our DFT code, with a smooth cutoff about 450 eV, Gaussian smearing of 0.01 eV, a dipole correction and a search for lower electronic states at each minimum and top. Structures, and every value that names no other method, are from r²SCAN+rVV10 on Γ alone, at its own lattice constant. The values of HSE06+rVV10, rev-vdW-DF2, RPBE are single points at those structures, and not their own minima or saddles. HSE06's rVV10 has our DFT code's own fitted damping. RPBE has no dispersion. Each value under energies includes the change that r²SCAN+rVV10 gave on a Γ-centred 3×3 k-mesh. The periodic cell is neutral, with one guest, and the sheet free-standing, with no substrate, metal film or field. Energies are static, with no zero-point or thermal terms, and with collinear spin and no spin–orbit coupling.", "search": "The learned potential PET-MAD-S 1.6 proposed the structures: it dropped the atom on up to ten spots of each face (or of one, where they're alike) and put it at 16 random places in the sheet, all within 2.6 Å of the defect's middle, and relaxed 14 ways through, of which 3 had their minima relaxed in DFT. The minima and tops given here were then relaxed in r²SCAN+rVV10, with every atom free and the cell fixed, the tops by a climbing elastic band. The atom was also dropped into the widest channel in r²SCAN+rVV10 itself. The path is the lowest over all those hops, which may be joined through copies by symmetry. Hops that looked far lower than the highest weren't climbed. No path was tried on which the atom stays behind in place of one of the sheet's, so a lower route may exist.", "lab_check": "The barriers are unchecked, as we found no measured one for a metal's passage through a known opening. Against related measurements, mostly on supported sheets or bulk crystals, r²SCAN+rVV10 missed two of our marks. Taking a top under the free atom's energy plus 0.3 eV as passable, it gave 4 of 5 reported outcomes (3 of them inferred with DFT's help), but not the only one that was blocked, Au at bilayer silica. For K on graphene it gave a binding 46% (0.46 eV) stronger, and a height just over 7% lower, than those on graphite, against marks of 25% and 7%. It met our marks on 6 bond lengths in graphene's holes (1.2% off on average; 4 are EXAFS fits of N-doped carbon powders) and on adatoms' sites and magnetism (5 of 6 right, but not Co's site).", "known_errors": "The search can miss a lower path or minimum. A second one, with other random starts and twice the effort, moved 5 of 58 random cases' barriers by over 0.1 eV: one down by 0.4 eV (53%), and four up by 8 to 14%. Another learned potential led DFT to a barrier over 0.1 eV lower in 2 of 27 (by 4 to 5%), and to such a deeper minimum in 1 of 28 (by 7% of its binding). Cells about twice as large moved 10 barriers by 0.05 eV on average (1.5% of their mean, but 45% of the smallest), and their binding energies by up to 7%, though the cases that depend most on the k-mesh weren't among them. In 4 cases VASP, on the same structures, differed by up to 0.02 eV in the barrier (at most 8%) and up to 0.13 eV in the binding energy (29% of that one).", "definitions": "A minimum counts if the guest has pulled none of the sheet's atoms from its place and lies within 3.4 Å of the defect's axis, or else only where no other was found. A landing is the lowest such one that an atom dropped from that side relaxed into, which can lie within the sheet, or at which the proposed paths stopped at over 2.3 Å from the middle on that side, if the way from there has the same top. A barrier is the path's top over that landing, so it leaves out the energy to get away again afterwards. The binding energy is the free atom's and the empty sheet's, less that of the deepest minimum that counts, which needn't lie on the path. A height is over the sheet's middle plane, as that lies about the atom. The solid metal is hcp Ti.", "empty_sheet": {"cell": "Mo21Te40", "unstrained_lattice_constant_A": 3.54, "faces_are_alike": true, "widest_straight_channel_radius_to_the_nuclei_A": 1.87, "cell_moment_muB": {"r²SCAN+rVV10": 0.0, "HSE06+rVV10": 0.0, "rev-vdW-DF2": 0.0, "RPBE": 0.0}, "highest_filled_and_lowest_empty_level_from_the_upper_vacuum_eV": {"r²SCAN+rVV10": [-5.1, -4.03], "HSE06+rVV10": [-5.35, -3.89]}, "about": "This is the lowest form that was found from starts near the plain cut. One whose atoms have hopped to other sites could be lower.", "largest_move_as_the_opening_relaxed_A": 0.45}, "free_atom_moment_muB": {"r²SCAN+rVV10": 4.0, "HSE06+rVV10": 2.0, "rev-vdW-DF2": 3.47, "RPBE": 3.67}, "outcome": "In r²SCAN+rVV10 the cell's moment is 0 μB at the upper landing and 2 at the top, so the barrier assumes that the spin changes freely on the way. In r²SCAN+rVV10 the opening holds the atom 2.9 eV more tightly than the perfect sheet does, so getting away costs more than passing.", "energies": {"barrier_from_above_eV": {"r²SCAN+rVV10": 0.94, "HSE06+rVV10": 0.94, "rev-vdW-DF2": 1.03, "RPBE": 1.04}, "binding_energy_eV": {"r²SCAN+rVV10": 4.72, "HSE06+rVV10": 4.71, "rev-vdW-DF2": 5.17, "RPBE": 4.45}, "top_over_the_free_atom_eV": {"r²SCAN+rVV10": -3.78, "HSE06+rVV10": -3.77, "rev-vdW-DF2": -4.14, "RPBE": -3.41}, "deepest_minimum_over_the_solid_metal_eV": {"r²SCAN+rVV10": 0.15}, "top_over_the_solid_metal_eV": {"r²SCAN+rVV10": 1.09}, "deepest_minimum_over_an_adatom_on_the_perfect_sheet_eV": {"r²SCAN+rVV10": -2.9, "HSE06+rVV10": -2.88, "rev-vdW-DF2": -3.21, "RPBE": -3.01}, "top_over_an_adatom_on_the_perfect_sheet_eV": {"r²SCAN+rVV10": -1.96, "HSE06+rVV10": -1.94, "rev-vdW-DF2": -2.18, "RPBE": -1.98}}, "agreement": {"barrier_from_above": "The 4 functionals span 0.10 eV (11% of r²SCAN+rVV10's value), and agree on the sign.", "binding_energy": "The 4 functionals span 0.72 eV (15% of r²SCAN+rVV10's value), and agree on the sign.", "top_over_the_free_atom": "The 4 functionals span 0.73 eV (19% of r²SCAN+rVV10's value), and agree on the sign."}, "rates": {"about": "log₁₀ of the passages a second of an atom at the upper landing, by Arrhenius's law with an assumed, and not calculated, attempt frequency of 10¹³ per second. It leaves out getting away on the far side, and the atom's leaving by easier ways.", "at_100_C": {"r²SCAN+rVV10": 0.3, "HSE06+rVV10": 0.3, "rev-vdW-DF2": -0.9, "RPBE": -1.0, "spread_in_decades": 1.4}, "at_400_C": {"r²SCAN+rVV10": 6.0, "HSE06+rVV10": 6.0, "rev-vdW-DF2": 5.3, "RPBE": 5.2, "spread_in_decades": 0.7}}, "landing_from_above": {"height_A": 1.79, "nearest_neighbours_A": {"Mo": [2.51, 2.51, 2.51]}, "guest_hirshfeld_moment_muB": 0.0, "guest_bader_charge_e": 1.06, "largest_move_of_a_sheet_atom_A": 0.17, "cell_moment_muB": {"r²SCAN+rVV10": 0.0, "HSE06+rVV10": 0.0, "rev-vdW-DF2": 0.0, "RPBE": 0.0}, "highest_filled_and_lowest_empty_level_from_the_upper_vacuum_eV": {"r²SCAN+rVV10": [-4.76, -3.88], "HSE06+rVV10": [-5.06, -3.74]}}, "top_of_the_path": {"height_A": 1.52, "nearest_neighbours_A": {"Mo": [2.4, 2.58, 3.34], "Te": [2.69, 2.88, 2.98]}, "guest_hirshfeld_moment_muB": 0.22, "guest_bader_charge_e": 1.17, "sheet_bonds_opened": ["Mo–Te from 2.76 to 4.23 Å", "Mo–Mo from 2.76 to 3.38 Å"], "largest_move_of_a_sheet_atom_A": 0.84, "cell_moment_muB": {"r²SCAN+rVV10": 2.0, "HSE06+rVV10": 2.0, "rev-vdW-DF2": 0.0, "RPBE": 2.0}, "highest_filled_and_lowest_empty_level_from_the_upper_vacuum_eV": {"r²SCAN+rVV10": [-4.8, -4.43], "HSE06+rVV10": [-5.1, -4.31]}, "energy_of_bending_the_sheet_alone_eV": 2.76}, "path": {"about": "From above to below, in r²SCAN+rVV10, without the finer mesh. Energies count from the landing from above, and the images' include the smearing's entropy.", "steps": [{"minimum_eV": 0.0, "height_A": 1.79, "nearest_neighbours_A": {"Mo": [2.51, 2.51, 2.51]}}, {"hop": "climbed", "top_eV": 0.9, "images_height_A": [1.79, 1.82, 1.9, 1.52, 1.12, 0.97, 0.51], "images_eV": [0.0, 0.3, 0.74, 0.9, 0.72, 0.41, 0.33], "images_cell_moment_muB": [0.0, 0.0, 0.0, 2.0, 2.0, 2.0, 2.0]}, {"minimum_eV": 0.33, "height_A": 0.51, "nearest_neighbours_A": {"Mo": [2.53, 2.66, 2.81], "Te": [2.66, 2.69, 2.79, 3.12]}}, {"hop": "climbed", "top_eV": 0.73, "images_height_A": [0.51, 0.63, 0.53, 0.32, -0.0, -0.33, -0.51, -0.64, -0.51], "images_eV": [0.33, 0.39, 0.48, 0.51, 0.73, 0.51, 0.48, 0.39, 0.33], "images_cell_moment_muB": [2.0, 2.0, 2.0, 0.0, 0.0, 0.0, 2.0, 2.0, 2.0]}, {"minimum_eV": 0.33, "height_A": -0.51, "nearest_neighbours_A": {"Mo": [2.53, 2.66, 2.81], "Te": [2.66, 2.69, 2.79, 3.12]}}, {"hop": "a copy of another by symmetry", "top_eV": 0.9, "images_height_A": [-0.51, -0.97, -1.12, -1.52, -1.9, -1.82, -1.79], "images_eV": [0.33, 0.41, 0.72, 0.9, 0.74, 0.3, 0.0], "images_cell_moment_muB": [2.0, 2.0, 2.0, 2.0, 0.0, 0.0, 0.0]}, {"minimum_eV": 0.0, "height_A": -1.79, "nearest_neighbours_A": {"Mo": [2.51, 2.51, 2.51]}}], "crosses_this_far_from_the_axis_A": 1.4, "higher_paths_tops_eV": [1.24]}, "structures": {"about": "Cartesian positions in Å, from r²SCAN+rVV10, of the guest and of 24 of the sheet's atoms about its way.", "cell": [[15.928, 3.065, 0.0], [-10.619, 12.261, 0.0], [0.0, 0.0, 18.0]], "empty": ["Mo -1.38 0.81 0.00", "Mo -3.51 4.02 0.00", "Te -1.70 2.90 1.77", "Te -1.70 2.90 -1.77", "Mo 3.48 -2.01 0.00", "Mo 1.39 0.79 0.00", "Te 3.36 0.02 1.77", "Te 3.36 0.02 -1.77", "Mo 0.00 4.02 0.00", "Te 1.70 2.88 1.77", "Te 1.70 2.88 -1.77", "Te -5.28 -3.04 1.79", "Te -5.28 -3.04 -1.79", "Mo -1.73 -5.05 0.00", "Mo -3.48 -2.01 0.00", "Te -1.66 -2.92 1.77", "Te -1.66 -2.92 -1.77", "Mo -5.23 1.04 0.00", "Te -3.35 0.03 1.77", "Te -3.35 0.03 -1.77", "Mo 1.72 -5.05 0.00", "Mo -0.01 -1.60 0.00", "Te 1.65 -2.91 1.77", "Te 1.65 -2.91 -1.77"], "landing_from_above": ["Ti 0.00 0.00 1.77", "Mo -1.52 0.88 -0.02", "Mo -3.50 4.04 0.00", "Te -1.70 2.93 1.78", "Te -1.71 2.98 -1.82", "Mo 3.49 -2.02 -0.01", "Mo 1.52 0.87 -0.02", "Te 3.39 0.00 1.79", "Te 3.44 -0.01 -1.82", "Mo 0.00 4.04 -0.01", "Te 1.70 2.92 1.78", "Te 1.71 2.97 -1.81", "Te -5.29 -3.05 1.78", "Te -5.30 -3.05 -1.78", "Mo -1.74 -5.05 0.00", "Mo -3.50 -2.01 -0.01", "Te -1.69 -2.94 1.79", "Te -1.73 -2.97 -1.82", "Mo -5.24 1.02 0.00", "Te -3.38 0.01 1.78", "Te -3.43 0.00 -1.81", "Mo 1.74 -5.05 0.00", "Mo -0.01 -1.76 -0.02", "Te 1.68 -2.94 1.78", "Te 1.72 -2.97 -1.81"], "top_of_the_path": ["Ti -1.23 -0.10 1.50", "Mo -0.79 1.08 -0.53", "Mo -3.55 4.05 -0.06", "Te -1.66 2.74 1.49", "Te -1.74 3.19 -2.01", "Mo 3.50 -2.01 -0.02", "Mo 1.60 1.04 -0.06", "Te 3.41 0.02 1.77", "Te 3.44 0.02 -1.82", "Mo 0.08 4.09 -0.12", "Te 1.73 3.02 1.76", "Te 1.78 3.01 -1.91", "Te -5.39 -3.15 1.90", "Te -5.27 -3.04 -1.70", "Mo -1.75 -5.04 0.06", "Mo -3.53 -2.13 0.20", "Te -1.70 -3.01 1.97", "Te -1.80 -2.99 -1.74", "Mo -5.36 1.02 0.09", "Te -3.84 -0.14 2.13", "Te -3.26 0.06 -1.38", "Mo 1.75 -5.08 -0.01", "Mo -0.10 -1.88 0.01", "Te 1.70 -2.97 1.76", "Te 1.69 -2.97 -1.78"]}, "run_times": ["relaxation with r²SCAN+rVV10 in our DFT code (3 atoms): 9 s on 8 vCPUs (AMD EPYC).", "starting structures, relaxed by the learned potential PET-MAD-S 1.6 (61 atoms): 36 s on 4 vCPUs (AMD EPYC).", "r²SCAN+rVV10 relaxations in our DFT code, with searches for lower electronic states, 22 runs (61 to 62 atoms): 117 to 1,052 s each on 16 vCPUs (AMD EPYC, Intel Xeon).", "a search for resting places and paths, by the learned potential PET-MAD-S 1.6 (62 atoms): 1,335 s on 8 vCPUs (AMD EPYC).", "r²SCAN+rVV10 climbing elastic band in our DFT code, with a search for lower electronic states at its top, 6 runs (62 atoms): 1,764 to 4,662 s each on 16 vCPUs (AMD EPYC, Intel Xeon).", "single points in our DFT code, with searches for lower electronic states, by r²SCAN+rVV10, rev-vdW-DF2, RPBE, 4 runs (1 to 62 atoms): 459 to 1,032 s each on 16 vCPUs (AMD EPYC).", "HSE06+rVV10 single point in our DFT code, started from r²SCAN+rVV10's, with searches for lower electronic states, 3 runs (61 to 62 atoms): 58 to 110 s each on one H200.", "single points in our DFT code, with searches for lower electronic states, by r²SCAN+rVV10 (61 atoms): 218 s on 16 vCPUs (AMD EPYC).", "HSE06+rVV10 single point in our DFT code, started from r²SCAN+rVV10's, with searches for lower electronic states (1 atoms): 15 s on one H100.", "r²SCAN+rVV10 single points of the free atom in our DFT code, from 2 starts of its spin, with searches for lower electronic states (1 atoms): 104 s on 8 vCPUs (AMD EPYC).", "rev-vdW-DF2 single points of the free atom in our DFT code, from 2 starts of its spin, with searches for lower electronic states (1 atoms): 72 s on 8 vCPUs (AMD EPYC).", "RPBE single points of the free atom in our DFT code, from 2 starts of its spin, with searches for lower electronic states (1 atoms): 42 s on 8 vCPUs (AMD EPYC).", "HSE06+rVV10 single points of the free atom in our DFT code, from 2 starts of its spin, with searches for lower electronic states (1 atoms): 213 s on 8 vCPUs (AMD EPYC).", "r²SCAN+rVV10 relaxation of the solid metal in our DFT code (2 atoms): 10 s on 8 vCPUs (AMD EPYC)."]}